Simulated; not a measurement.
{"subject": "A step of wet etching: the Si–N bond of Si(NHSiH₃)₃–NH₂, attacked in water by OH⁻, with 3 further water molecules", "context": "The cluster is a free molecule that stands for one site of silicon nitride, with no lattice to hold it. The etchant is met in TMAH, KOH and ammonia baths. Clusters and etchants are crossed systematically, so this needn't be a workable etch, and one step's rate isn't a film's etch rate.", "cluster_smiles": "[SiH3]N[Si:1](N[SiH3])(N[SiH3])[NH2:2]", "etchant_smiles": "[OH-:3]", "numbered_atoms": "1 is the centre, 2 leaves it, and 3 or an atom like it attacks. Protons on N, O, S and halogens are free to move, so the names are of the starting forms.", "total_charge": -1, "method": {"search": "A learned potential (OrbMol-v2), with a correction for the solvent that we fitted to DFT, searched at random for the complexes, intermediates and saddles, with protons passing directly or by way of the other molecules. It kept only paths on which the named etchant breaks the named bond, though a water may bind the centre too, and which leave the cluster's other bonds whole. So an attack by another of the molecules, on another bond or on a capping group may be faster. Most of that search ran on a quicker network that we taught to copy the potential, which then refined the lowest. All structures are closed shells, so no path by way of radicals, or of the solid's own electrons and holes, was searched.", "structures_and_vibrations": "B3LYP-D4 in PySCF, in a C-PCM continuum of water with SMD's radii (but at least 2 Å for metals), then converged the lowest candidates, followed each saddle downhill to both its ends by relaxations in short steps, and gave the vibrations, by differences of its forces. Its basis is def2-SVP on H to F, and def2-TZVP on heavier atoms without the main groups' f functions, with diffuse functions on N, chalcogens and halogens. Every structure, vibration and energy here is from DFT or beyond. ", "energies": "Final energies are single points by PySCF, in the def2-TZVPD basis with density fitting, in SMD's continuum of water at 25 °C, with SMD18's radii for Br and I and at least 2 Å for each metal. Elements past Kr have def2's scalar-relativistic core potentials, and there is no other relativity, no spin–orbit coupling and no counterpoise correction. The second continuum is C-PCM, with 1.2 times the van der Waals radii (1.32 Å for H, and at least 2.4 Å for metals) and no surface tensions. The values in a vacuum are on the same structures. There most ions with two or more negative charges don't bind their last electrons, which only the basis holds in. CCSD(T) is a composite estimate of its basis limit in a vacuum, with ωB97M-V's solvation energy added: Hartree–Fock in quadruple zeta, MP2's correlation extrapolated from triple and quadruple zeta (both by PySCF), and Psi4's DLPNO-CCSD(T) less its local MP2 in triple zeta, with its normal cut-offs, but for a tight one on pairs and looser ones on triples. The bases are jun-cc-pV(n+d)Z for H, B to F and Al to Cl, cc-pwCVnZ for the d block, and aug-cc-pwCVnZ less its highest diffuse shell for the heavier p block, with core potentials from Cu on. The d block's outer cores and the heavier p block's d shells are correlated, and other cores are frozen. On 14 small reactions of ours, the local approximation was 0.014 eV (0.6% of their mean size) from canonical CCSD(T) on average, and at most 0.04 eV (3%), and bound every complex a little too weakly.", "charges_and_bond_orders": "Charges, Wiberg's bond orders (both in intrinsic atomic orbitals) and frontier levels are ωB97M-V's in SMD. Atoms are numbered by their lines in that point's own structure, and angles are in degrees.", "free_energies": "A free energy adds to each method's energy the zero-point and thermal terms of a rigid rotor and harmonic oscillator, with Grimme's free-rotor entropy for soft modes, at 1 mol/L. Each state is the lowest arrangement that was found for it, with no symmetry number or entropy of conformers, so values are for one bond. Changes of conformer and of hydrogen bonds, the moves of protons away from an intermediate's centre or within the reactants' and products' complexes, and a metal's uptake of water are all taken to be fast.", "barriers_and_rates": "The barrier is the largest rise in free energy along the path, from the separate reactants, their complex, or any intermediate that is reached before that rise's top. B3LYP-D4, with estimated thermal terms, judges which minima off the path are so reached. But where such a minimum seemed deep enough to raise the barrier, and its way in lay within about 30 kJ/mol of that top, ωB97M-V at 25 °C settles it for all methods. Every method's barrier is along the path that is lowest by ωB97M-V, which needn't be its own lowest. Rates are Eyring's, with no tunnelling or recrossing. The continuum is that of pure water at 25 °C at every temperature, which is a rough stand-in for a hot or concentrated bath, and its own entropy is counted in the energy. Bringing molecules together costs a gas's entropy here, so a barrier from the separate reactants probably grows too fast with temperature, by roughly 15 kJ/mol in 100 K, and these rates give no reliable activation energy."}, "known_errors": "These calculations missed their check against measurements, in every method. On 31 measured rates of molecules in water, ωB97M-V's barriers are 13 kJ/mol (17%) off on average, which is over a hundredfold in rate. It orders 49 of 53 clearly different pairs of molecules' rates rightly, but its differences are about as far off as the measured ones are large. Against 19 etch rates of Si, Ge and their compounds, each taken as one site's barrier, it's 27 kJ/mol (30%) off, and orders only 16 of 21 clear pairs rightly, so it doesn't predict selectivities. Its 22 activation energies are 30 kJ/mol (51%) too low on average. No molecule tested an oxidation, fluoride's attack on Si, or any bond of Si or Ge but Si–O, and nothing tested HfO₂, ZrO₂, a low-k film or any III–V compound but AlN. For Si–N bonds, ωB97M-V's barriers are 38 kJ/mol (40%) too low on average against six etch rates of silicon nitride, and they wrongly make it faster than silica in dilute HF. Water's own path also runs in such a bath, so a barrier above water's doesn't mean that this etchant slows the step. In our own tests, three new searches in place of the one, with an earlier and less thorough way of following them up, moved 102 barriers by 4 kJ/mol (6%) on average, 13 of them by over 10, and by at most 26. Converging and vibrating the structures again in a triple-zeta basis on every atom moved 21 smaller cases' barriers by 1.2 kJ/mol (1.4%) on average, and by at most 4. The forces leave out the grid's response. Adding it, on a finer grid, moved 34 structures' free energies by 0.3 kJ/mol on average (0.4% of a typical barrier), and by at most 3.", "separate_reactants": {"about": "The zero of every level is the cluster alone at 1 mol/L, and the etchant together with its waters at 1 mol/L, each in the continuum.", "cluster": {"centre": "Si2", "centre's_charge": 1.76, "centre's_neighbours": [{"atoms": "Si2–N1", "group": "NH₂, which leaves", "length_ang": 1.716, "bond_order": 0.82, "charge": -1.05, "hydrogen_bonds_accepted": 0}, {"atoms": "Si2–N3", "group": "NH(Si)", "length_ang": 1.729, "bond_order": 0.73, "charge": -1.2, "hydrogen_bonds_accepted": 0, "angle_from_the_leaving_atom": 116}, {"atoms": "Si2–N5", "group": "NH(Si)", "length_ang": 1.72, "bond_order": 0.76, "charge": -1.19, "hydrogen_bonds_accepted": 0, "angle_from_the_leaving_atom": 109}, {"atoms": "Si2–N7", "group": "NH(Si)", "length_ang": 1.724, "bond_order": 0.75, "charge": -1.2, "hydrogen_bonds_accepted": 0, "angle_from_the_leaving_atom": 110}], "highest_filled_eV": -9.426, "lowest_empty_eV": 0.859}, "etchant_with_its_waters": {"molecules": "OH⁻ + 3 H₂O", "highest_filled_eV": -9.85}}, "mechanism": "associative: the centre takes a new group, and the bond breaks afterwards", "lowest_path_found": [{"point": "the reactants' complex", "molecules": "Si₄H₁₄N₄ + OH⁻ + 3 H₂O", "free_energy_at_25_C_kJ_per_mol": {"ωB97M-V": 29.4, "PBE0-D3(BJ)": 26.1, "r²SCAN-D4": 23.7, "LC-ωPBE-D3(BJ)": 32.1, "CCSD(T)": 33.2, "ωB97M-V in C-PCM": 29.5}, "energy_without_thermal_terms_by_ωB97M-V_kJ_per_mol": -36.8, "centre": "Si3", "centre's_charge": 1.74, "centre's_neighbours": [{"atoms": "Si3–N8", "group": "NH₂, which leaves", "length_ang": 1.732, "bond_order": 0.78, "charge": -1.01, "hydrogen_bonds_accepted": 1}, {"atoms": "Si3–N2", "group": "NH(Si)", "length_ang": 1.721, "bond_order": 0.77, "charge": -1.19, "hydrogen_bonds_accepted": 0, "angle_from_the_leaving_atom": 108}, {"atoms": "Si3–N4", "group": "NH(Si)", "length_ang": 1.727, "bond_order": 0.74, "charge": -1.19, "hydrogen_bonds_accepted": 0, "angle_from_the_leaving_atom": 115}, {"atoms": "Si3–N6", "group": "NH(Si)", "length_ang": 1.713, "bond_order": 0.77, "charge": -1.21, "hydrogen_bonds_accepted": 0, "angle_from_the_leaving_atom": 109}]}, {"point": "saddle 1", "what": "Between the two ends of its descents, Si3–O9 forms.", "unstable_mode_per_cm": "123i", "that_mode_mostly_changes": ["Si3–O9"], "free_energy_at_25_C_kJ_per_mol": {"ωB97M-V": 53.7, "PBE0-D3(BJ)": 57.7, "r²SCAN-D4": 50.5, "LC-ωPBE-D3(BJ)": 60.0, "CCSD(T)": 59.6, "ωB97M-V in C-PCM": 57.9}, "energy_without_thermal_terms_by_ωB97M-V_kJ_per_mol": -17.3, "centre": "Si3", "centre's_charge": 1.71, "centre's_neighbours": [{"atoms": "Si3–N8", "group": "NH₂, which leaves", "length_ang": 1.751, "bond_order": 0.73, "charge": -1.0, "hydrogen_bonds_accepted": 1}, {"atoms": "Si3–N2", "group": "NH(Si)", "length_ang": 1.76, "bond_order": 0.69, "charge": -1.18, "hydrogen_bonds_accepted": 0, "angle_from_the_leaving_atom": 100}, {"atoms": "Si3–N4", "group": "NH(Si)", "length_ang": 1.729, "bond_order": 0.76, "charge": -1.18, "hydrogen_bonds_accepted": 0, "angle_from_the_leaving_atom": 118}, {"atoms": "Si3–N6", "group": "NH(Si)", "length_ang": 1.725, "bond_order": 0.77, "charge": -1.17, "hydrogen_bonds_accepted": 0, "angle_from_the_leaving_atom": 115}, {"atoms": "Si3–O9", "group": "OH", "length_ang": 2.569, "bond_order": 0.15, "charge": -0.94, "hydrogen_bonds_accepted": 2, "angle_from_the_leaving_atom": 79}]}, {"point": "intermediate 1", "what": "an adduct", "molecules": "Si₄H₁₅N₄O⁻ + 3 H₂O", "free_energy_at_25_C_kJ_per_mol": {"ωB97M-V": 29.8, "PBE0-D3(BJ)": 33.9, "r²SCAN-D4": 27.9, "LC-ωPBE-D3(BJ)": 35.5, "CCSD(T)": 31.7, "ωB97M-V in C-PCM": 30.7}, "energy_without_thermal_terms_by_ωB97M-V_kJ_per_mol": -55.9, "centre": "Si3", "centre's_charge": 1.68, "centre's_neighbours": [{"atoms": "Si3–N8", "group": "NH₂, which leaves", "length_ang": 1.784, "bond_order": 0.69, "charge": -0.99, "hydrogen_bonds_accepted": 1}, {"atoms": "Si3–N2", "group": "NH(Si)", "length_ang": 1.762, "bond_order": 0.72, "charge": -1.17, "hydrogen_bonds_accepted": 0, "angle_from_the_leaving_atom": 119}, {"atoms": "Si3–N4", "group": "NH(Si)", "length_ang": 1.76, "bond_order": 0.72, "charge": -1.17, "hydrogen_bonds_accepted": 0, "angle_from_the_leaving_atom": 120}, {"atoms": "Si3–N6", "group": "NH(Si)", "length_ang": 1.861, "bond_order": 0.56, "charge": -1.17, "hydrogen_bonds_accepted": 0, "angle_from_the_leaving_atom": 91}, {"atoms": "Si3–O12", "group": "OH", "length_ang": 1.864, "bond_order": 0.46, "charge": -0.86, "hydrogen_bonds_accepted": 2, "angle_from_the_leaving_atom": 89}]}, {"point": "saddle 2", "what": "Between the two ends of its descents, H28 moves from O10 to N8.", "unstable_mode_per_cm": "884i", "that_mode_mostly_changes": ["N8–H28", "O10–H28"], "free_energy_at_25_C_kJ_per_mol": {"ωB97M-V": 33.7, "PBE0-D3(BJ)": 34.7, "r²SCAN-D4": 22.3, "LC-ωPBE-D3(BJ)": 38.9, "CCSD(T)": 36.3, "ωB97M-V in C-PCM": 33.7}, "energy_without_thermal_terms_by_ωB97M-V_kJ_per_mol": -44.8, "centre": "Si3", "centre's_charge": 1.69, "centre's_neighbours": [{"atoms": "Si3–N8", "group": "NH₂, which leaves", "length_ang": 1.91, "bond_order": 0.53, "charge": -0.9, "hydrogen_bonds_accepted": 1}, {"atoms": "Si3–N2", "group": "NH(Si)", "length_ang": 1.761, "bond_order": 0.72, "charge": -1.17, "hydrogen_bonds_accepted": 0, "angle_from_the_leaving_atom": 90}, {"atoms": "Si3–N4", "group": "NH(Si)", "length_ang": 1.762, "bond_order": 0.72, "charge": -1.17, "hydrogen_bonds_accepted": 0, "angle_from_the_leaving_atom": 93}, {"atoms": "Si3–N6", "group": "NH(Si)", "length_ang": 1.786, "bond_order": 0.67, "charge": -1.16, "hydrogen_bonds_accepted": 1, "angle_from_the_leaving_atom": 90}, {"atoms": "Si3–O9", "group": "OH", "length_ang": 1.8, "bond_order": 0.5, "charge": -0.91, "hydrogen_bonds_accepted": 0, "angle_from_the_leaving_atom": 179}], "other_changing_bonds": [{"atoms": "N8–H28", "length_ang": 1.35, "bond_order": 0.4}, {"atoms": "O10–H28", "length_ang": 1.175, "bond_order": 0.47}]}, {"point": "intermediate 2", "what": "an adduct", "molecules": "Si₄H₁₆N₄O + OH⁻ + 2 H₂O", "free_energy_at_25_C_kJ_per_mol": {"ωB97M-V": 15.2, "PBE0-D3(BJ)": 19.5, "r²SCAN-D4": 8.0, "LC-ωPBE-D3(BJ)": 21.9, "CCSD(T)": 19.1, "ωB97M-V in C-PCM": 17.6}, "energy_without_thermal_terms_by_ωB97M-V_kJ_per_mol": -72.3, "centre": "Si3", "centre's_charge": 1.71, "centre's_neighbours": [{"atoms": "Si3–N8", "group": "NH₃, which leaves", "length_ang": 2.153, "bond_order": 0.34, "charge": -0.77, "hydrogen_bonds_accepted": 0}, {"atoms": "Si3–N2", "group": "NH(Si)", "length_ang": 1.76, "bond_order": 0.71, "charge": -1.17, "hydrogen_bonds_accepted": 1, "angle_from_the_leaving_atom": 85}, {"atoms": "Si3–N4", "group": "NH(Si)", "length_ang": 1.748, "bond_order": 0.74, "charge": -1.17, "hydrogen_bonds_accepted": 0, "angle_from_the_leaving_atom": 85}, {"atoms": "Si3–N6", "group": "NH(Si)", "length_ang": 1.803, "bond_order": 0.61, "charge": -1.17, "hydrogen_bonds_accepted": 0, "angle_from_the_leaving_atom": 180}, {"atoms": "Si3–O9", "group": "OH", "length_ang": 1.663, "bond_order": 0.73, "charge": -0.94, "hydrogen_bonds_accepted": 0, "angle_from_the_leaving_atom": 87}]}, {"point": "saddle 3", "what": "Between the two ends of its descents, Si3–N8 breaks and H30 moves from O9 to O11.", "unstable_mode_per_cm": "453i", "that_mode_mostly_changes": ["O11–H30", "O9–H30"], "free_energy_at_25_C_kJ_per_mol": {"ωB97M-V": 12.9, "PBE0-D3(BJ)": 14.0, "r²SCAN-D4": 2.6, "LC-ωPBE-D3(BJ)": 16.6, "CCSD(T)": 17.6, "ωB97M-V in C-PCM": 19.6}, "energy_without_thermal_terms_by_ωB97M-V_kJ_per_mol": -62.7, "note": "By ωB97M-V, with the thermal terms, it lies under a neighbouring minimum, and so is no barrier from that side.", "centre": "Si3", "centre's_charge": 1.71, "centre's_neighbours": [{"atoms": "Si3–N8", "group": "NH₃, which leaves", "length_ang": 2.217, "bond_order": 0.3, "charge": -0.77, "hydrogen_bonds_accepted": 0}, {"atoms": "Si3–N2", "group": "NH(Si)", "length_ang": 1.799, "bond_order": 0.61, "charge": -1.17, "hydrogen_bonds_accepted": 0, "angle_from_the_leaving_atom": 180}, {"atoms": "Si3–N4", "group": "NH(Si)", "length_ang": 1.761, "bond_order": 0.71, "charge": -1.16, "hydrogen_bonds_accepted": 1, "angle_from_the_leaving_atom": 84}, {"atoms": "Si3–N6", "group": "NH(Si)", "length_ang": 1.747, "bond_order": 0.74, "charge": -1.17, "hydrogen_bonds_accepted": 0, "angle_from_the_leaving_atom": 84}, {"atoms": "Si3–O9", "group": "OH", "length_ang": 1.648, "bond_order": 0.75, "charge": -0.95, "hydrogen_bonds_accepted": 1, "angle_from_the_leaving_atom": 85}], "other_changing_bonds": [{"atoms": "O9–H30", "length_ang": 1.133, "bond_order": 0.5}, {"atoms": "O11–H30", "length_ang": 1.303, "bond_order": 0.36}]}, {"point": "the products' complex", "molecules": "Si₄H₁₂N₃O⁻ + NH₃ + 3 H₂O", "free_energy_at_25_C_kJ_per_mol": {"ωB97M-V": -50.3, "PBE0-D3(BJ)": -48.5, "r²SCAN-D4": -55.2, "LC-ωPBE-D3(BJ)": -46.4, "CCSD(T)": -50.7, "ωB97M-V in C-PCM": -47.1}, "energy_without_thermal_terms_by_ωB97M-V_kJ_per_mol": -112.0, "centre": "Si3", "centre's_charge": 1.75, "centre's_neighbours": [{"atoms": "Si3–N8", "group": "NH₃, which leaves", "length_ang": 4.481, "bond_order": 0, "charge": -0.84, "hydrogen_bonds_accepted": 1}, {"atoms": "Si3–N2", "group": "NH(Si)", "length_ang": 1.737, "bond_order": 0.71, "charge": -1.2, "hydrogen_bonds_accepted": 0}, {"atoms": "Si3–N4", "group": "NH(Si)", "length_ang": 1.738, "bond_order": 0.7, "charge": -1.2, "hydrogen_bonds_accepted": 0}, {"atoms": "Si3–N6", "group": "NH(Si)", "length_ang": 1.737, "bond_order": 0.71, "charge": -1.2, "hydrogen_bonds_accepted": 0}, {"atoms": "Si3–O9", "group": "O", "length_ang": 1.599, "bond_order": 0.94, "charge": -1.03, "hydrogen_bonds_accepted": 3}], "imaginary_modes_counted_as_real_per_cm": ["10i"]}], "barrier": {"at_25_C_kJ_per_mol": {"ωB97M-V": 53.7, "PBE0-D3(BJ)": 57.7, "r²SCAN-D4": 50.5, "LC-ωPBE-D3(BJ)": 60.0, "CCSD(T)": 59.6, "ωB97M-V in C-PCM": 57.9}, "range_over_the_methods_kJ_per_mol": 9.5, "that_range_as_percent_of_ωB97M-V's_barrier": 18, "by_ωB97M-V_it_runs": "from the separate reactants to saddle 1", "its_parts_by_ωB97M-V_kJ_per_mol": {"energy_in_a_vacuum": -81.3, "the_continuum": 64.0, "zero_point_energy": 12.8, "thermal_enthalpy": -2.9, "minus_T_times_entropy": 61.1}, "the_same_rise_by_the_structures'_B3LYP-D4_kJ_per_mol": 64.4}, "rates": [{"celsius": 25, "barrier_by_ωB97M-V_kJ_per_mol": 53.7, "log10_of_the_rate_per_second_with_1_mol_per_L_of_etchant": {"ωB97M-V": 3.4, "PBE0-D3(BJ)": 2.7, "r²SCAN-D4": 3.9, "LC-ωPBE-D3(BJ)": 2.3, "CCSD(T)": 2.3, "ωB97M-V in C-PCM": 2.6}, "log10_of_the_dilute_rate_constant_from_the_separate_reactants_by_ωB97M-V_L_per_mol_s": 3.4}, {"celsius": 80, "barrier_by_ωB97M-V_kJ_per_mol": 65.0, "log10_of_the_rate_per_second_with_1_mol_per_L_of_etchant": {"ωB97M-V": 3.3, "PBE0-D3(BJ)": 2.7, "r²SCAN-D4": 3.7, "LC-ωPBE-D3(BJ)": 2.3, "CCSD(T)": 2.4, "ωB97M-V in C-PCM": 2.6}}], "net_reaction": {"about": "That bond's reaction with the neutral reagent, between separate molecules in the continuum with no explicit water, each at 1 mol/L but for water, which is pure. Against eight measured equilibria, ωB97M-V's net reactions are 28 kJ/mol (109%) too favourable for the four in which HF replaces a borate's OH, and 6 (47%) off on average for the rest.", "smiles": "N[Si](N[SiH3])(N[SiH3])N[SiH3] + O >> N + O[Si](N[SiH3])(N[SiH3])N[SiH3]", "free_energy_at_25_C_kJ_per_mol": {"ωB97M-V": -50.5, "PBE0-D3(BJ)": -47.7, "r²SCAN-D4": -52.7, "LC-ωPBE-D3(BJ)": -47.5, "CCSD(T)": -50.1, "ωB97M-V in C-PCM": -55.2}, "energy_without_thermal_terms_by_ωB97M-V_kJ_per_mol": -41.2}, "other_saddles_or_held_points": {"about": "These are the structures' own B3LYP-D4 energies, with no thermal terms, above the reactants' complex. None is on the paths above.", "list": [{"between": ["the products' complex", "intermediate 1"], "is_a_saddle": true, "energy_kJ_per_mol": 38.9, "changing_bonds_ang": ["Si–N 1.94", "N–H 1.32", "O–H 1.20"]}]}, "starts_in_the_search": 9128, "series": ["Si–NH₂, with NH₂ or NHSiH₃ on the centre, in which what changes is the number of NHSiH₃ groups on the centre", "Si(NHSiH₃)₃–NH₂ with each etchant"], "structures_ang": {"the separate cluster": ["N -1.683 1.967 0.838", "Si -0.598 0.756 0.290", "N 0.693 1.296 -0.725", "Si 1.184 0.576 -2.216", "N 0.126 0.011 1.661", "Si 1.791 -0.418 1.836", "N -1.451 -0.433 -0.621", "Si -1.485 -2.130 -0.303", "H -1.323 2.717 1.427", "H -2.371 2.342 0.186", "H 1.184 2.150 -0.459", "H 2.419 1.266 -2.667", "H 1.474 -0.873 -2.068", "H 0.166 0.707 -3.294", "H -0.473 -0.176 2.466", "H 2.691 0.764 1.925", "H 2.274 -1.250 0.705", "H 1.926 -1.196 3.094", "H -2.026 -0.116 -1.403", "H -2.265 -2.776 -1.390", "H -2.129 -2.464 0.996", "H -0.123 -2.722 -0.276"], "the reactants' complex": ["Si 1.463 -1.750 -3.035", "N 0.139 -1.023 -2.198", "Si -0.010 -0.864 -0.491", "N 1.201 -1.877 0.210", "Si 2.561 -1.310 1.110", "N 0.344 0.731 0.024", "Si 1.002 1.998 -0.930", "N -1.639 -1.251 -0.051", "O -3.184 0.986 -0.955", "O -0.937 1.591 2.440", "O -1.291 -0.886 3.102", "O -2.259 2.994 0.750", "H 1.262 -1.515 -4.488", "H 1.553 -3.218 -2.811", "H 2.771 -1.170 -2.638", "H -0.600 -0.628 -2.780", "H 1.085 -2.889 0.155", "H 2.187 -0.635 2.382", "H 3.396 -0.357 0.336", "H 3.395 -2.493 1.451", "H -0.064 1.037 0.933", "H 2.229 1.559 -1.645", "H 1.358 3.128 -0.032", "H 0.073 2.528 -1.968", "H -2.010 -2.125 -0.426", "H -1.822 -1.224 0.957", "H -2.672 0.192 -0.659", "H -1.734 2.471 1.467", "H -0.387 2.099 3.053", "H -1.119 0.095 2.872", "H -0.431 -1.319 3.007", "H -2.871 1.710 -0.363", "H -2.991 3.416 1.222"], "saddle 1": ["Si 0.813 -1.303 2.857", "N -0.179 -0.270 1.906", "Si -0.391 -0.152 0.163", "N -2.114 -0.187 0.021", "Si -3.217 -0.759 1.211", "N 0.374 1.352 -0.196", "Si 1.398 2.246 0.855", "N 0.500 -1.574 -0.338", "O -0.600 0.040 -2.390", "O 3.182 -0.957 -0.626", "O -2.005 2.163 -2.776", "O 1.940 0.101 -3.075", "H 0.502 -1.062 4.290", "H 0.562 -2.738 2.554", "H 2.272 -1.083 2.661", "H -0.667 0.441 2.451", "H -2.488 -0.004 -0.908", "H -4.572 -0.779 0.599", "H -3.276 0.107 2.420", "H -2.911 -2.135 1.691", "H 0.317 1.673 -1.159", "H 1.904 3.420 0.095", "H 2.580 1.476 1.334", "H 0.704 2.754 2.069", "H 0.386 -1.789 -1.327", "H 0.291 -2.421 0.193", "H -1.063 -0.730 -2.751", "H 3.409 -0.264 0.013", "H 2.233 -1.199 -0.411", "H -1.822 2.457 -3.680", "H -1.449 1.307 -2.655", "H 0.962 0.055 -2.815", "H 2.425 -0.186 -2.278"], "intermediate 1": ["Si 2.389 -1.366 -1.957", "N 1.794 -1.192 -0.357", "Si 0.459 -0.153 0.136", "N -1.065 -0.833 0.697", "Si -2.562 -0.844 -0.135", "N -0.175 -0.054 -1.610", "Si -0.512 1.233 -2.678", "N 0.710 1.612 0.188", "O 0.943 -2.743 2.925", "O -1.621 2.757 1.087", "O -0.661 1.331 3.406", "O 1.011 -0.258 1.914", "H 1.516 -2.149 -2.876", "H 2.709 -0.089 -2.653", "H 3.673 -2.125 -1.860", "H 2.380 -1.587 0.376", "H -1.119 -1.097 1.678", "H -2.618 -1.730 -1.330", "H -3.581 -1.369 0.822", "H -3.053 0.494 -0.571", "H -0.417 -0.960 -2.010", "H -1.643 2.115 -2.265", "H -0.854 0.690 -4.022", "H 0.651 2.154 -2.849", "H 1.299 1.949 0.948", "H 1.045 2.052 -0.669", "H 0.716 -3.314 2.177", "H -0.797 2.349 0.673", "H -2.361 2.323 0.638", "H -0.041 0.743 2.903", "H -1.105 1.847 2.703", "H 1.924 0.039 2.032", "H 0.965 -1.823 2.538"], "saddle 2": ["Si 0.515 0.807 -2.680", "N 0.876 0.628 -1.015", "Si 0.302 -0.628 0.078", "N 1.016 -2.239 0.056", "Si 0.608 -3.562 -0.960", "N -1.057 -0.274 1.181", "Si -2.501 -1.218 1.244", "N 1.525 -0.009 1.409", "O -0.855 -1.233 -1.161", "O 1.161 2.397 2.085", "O -2.114 2.233 0.114", "O 0.144 3.899 0.176", "H 1.257 2.003 -3.174", "H -0.926 1.046 -2.975", "H 0.933 -0.341 -3.531", "H 1.525 1.316 -0.639", "H 1.806 -2.402 0.674", "H -0.755 -4.122 -0.761", "H 0.763 -3.306 -2.419", "H 1.562 -4.664 -0.630", "H -0.796 0.115 2.088", "H -3.188 -0.899 2.527", "H -3.451 -0.892 0.148", "H -2.285 -2.690 1.218", "H 2.493 -0.091 1.089", "H 1.475 -0.576 2.259", "H -1.558 -0.625 -1.421", "H 1.347 1.278 1.777", "H 1.995 2.720 2.452", "H -1.732 1.388 0.449", "H -1.345 2.846 0.084", "H 0.666 3.752 -0.626", "H 0.594 3.342 0.886"], "intermediate 2": ["Si 2.405 -1.236 1.676", "N 1.202 -0.023 1.421", "Si -0.212 -0.224 0.392", "N -1.779 -0.585 1.079", "Si -2.663 -2.036 0.798", "N 0.150 -1.927 -0.078", "Si 0.568 -2.465 -1.646", "N -0.649 1.813 0.937", "O -0.114 0.307 -1.181", "O 0.517 2.774 -1.781", "O -2.016 3.325 -1.472", "O 2.628 2.132 -0.294", "H 1.907 -2.505 2.273", "H 3.157 -1.584 0.445", "H 3.381 -0.661 2.645", "H 1.215 0.732 2.105", "H -2.302 0.142 1.563", "H -2.076 -3.246 1.435", "H -2.877 -2.361 -0.638", "H -4.009 -1.839 1.408", "H 0.119 -2.653 0.634", "H 0.848 -3.930 -1.569", "H 1.790 -1.827 -2.208", "H -0.504 -2.294 -2.667", "H -1.411 2.197 0.368", "H -0.915 1.920 1.919", "H 0.112 1.266 -1.409", "H 0.151 2.429 0.780", "H 0.771 2.823 -2.714", "H -1.031 3.127 -1.640", "H -2.491 2.613 -1.923", "H 1.858 2.408 -0.881", "H 2.271 1.385 0.224"], "saddle 3": ["Si -0.223 1.780 2.129", "N 0.681 0.502 1.439", "Si 0.308 -0.264 -0.146", "N -0.158 -1.834 0.502", "Si -0.129 -2.230 2.185", "N 1.906 -0.055 -0.820", "Si 3.084 1.043 -0.212", "N -0.160 -1.200 -2.100", "O -0.871 0.821 -0.537", "O -0.017 3.014 -1.804", "O -3.005 0.357 -1.611", "O -3.107 -1.852 -0.138", "H -1.668 1.474 2.319", "H -0.155 3.067 1.383", "H 0.336 2.052 3.486", "H 1.459 0.163 2.001", "H -0.137 -2.642 -0.118", "H -1.114 -1.455 2.979", "H -0.508 -3.669 2.285", "H 1.197 -2.089 2.846", "H 2.136 -0.471 -1.720", "H 3.661 0.659 1.105", "H 2.607 2.447 -0.083", "H 4.208 1.051 -1.191", "H 0.772 3.311 -1.328", "H -0.050 -0.508 -2.845", "H -2.867 0.173 -2.551", "H -1.137 -1.501 -2.127", "H -2.171 -1.876 0.147", "H -1.839 0.583 -1.076", "H 0.410 -2.010 -2.358", "H -0.313 2.200 -1.306", "H -3.136 -1.043 -0.734"], "the products' complex": ["Si 0.894 1.575 3.020", "N 0.335 1.846 1.415", "Si 0.056 0.625 0.212", "N 1.388 0.756 -0.898", "Si 2.772 1.762 -0.709", "N 0.288 -0.889 1.032", "Si 1.638 -1.941 0.853", "N -1.522 -3.349 -1.128", "O -1.372 0.744 -0.498", "O -1.497 -0.065 -3.018", "O -2.544 3.094 -0.628", "O -3.097 -1.285 -0.024", "H 2.185 0.841 3.059", "H 1.093 2.901 3.665", "H -0.061 0.806 3.865", "H 0.065 2.804 1.190", "H 1.307 0.268 -1.789", "H 2.465 3.219 -0.747", "H 3.488 1.511 0.568", "H 3.705 1.473 -1.831", "H -0.499 -1.260 1.564", "H 1.458 -3.079 1.793", "H 1.778 -2.511 -0.515", "H 2.926 -1.272 1.171", "H -1.078 -3.941 -0.422", "H -1.991 -3.979 -1.783", "H -0.765 -2.897 -1.647", "H -1.447 0.236 -2.061", "H -2.053 -0.857 -2.994", "H -2.090 2.196 -0.590", "H -2.757 3.224 -1.564", "H -2.488 -0.510 -0.159", "H -2.580 -2.046 -0.400"]}, "run_times": ["search by a learned potential (OrbMol-v2) plus a model of solvation (33 atoms): 844 s on 32 vCPUs (Intel Xeon).", "convergence of saddles, with the descents to their ends, by B3LYP-D4 in C-PCM water, in PySCF, 4 runs (33 atoms): 714 to 937 s each on 16 vCPUs (AMD EPYC, Intel Xeon).", "relaxation of the lowest candidates by B3LYP-D4 in C-PCM water, in PySCF, 4 runs (33 atoms): 371 to 746 s each on 16 vCPUs (AMD EPYC, Intel Xeon).", "vibrations by B3LYP-D4 in C-PCM water, in PySCF, 7 runs (33 atoms): 824 to 1,585 s each on 32 vCPUs (AMD EPYC, Intel Xeon).", "search by a learned potential (OrbMol-v2) plus a model of solvation, 3 runs (11 to 22 atoms): 298 to 445 s each on 16 vCPUs (AMD EPYC).", "relaxation of the lowest candidates by B3LYP-D4 in C-PCM water, in PySCF, 2 runs (21 to 22 atoms): 268 to 413 s each on 8 vCPUs (AMD EPYC).", "vibrations by B3LYP-D4 in C-PCM water, in PySCF, 2 runs (21 to 22 atoms): 444 to 590 s each on 16 vCPUs (AMD EPYC).", "relaxation of the lowest candidates by B3LYP-D4 in C-PCM water, in PySCF, 3 runs (3 to 11 atoms): 17 to 108 s each on 4 vCPUs (AMD EPYC, Intel Xeon).", "vibrations by B3LYP-D4 in C-PCM water, in PySCF, 3 runs (3 to 11 atoms): 7 to 101 s each on 4 vCPUs (AMD EPYC).", "search by a learned potential (OrbMol-v2) plus a model of solvation, 2 runs (3 to 4 atoms): 10 to 14 s each on 4 vCPUs (AMD EPYC).", "def2-TZVPD single points in PySCF, in four functionals in SMD water, and in ωB97M-V also in C-PCM and a vacuum, 7 runs (33 atoms): 565 to 791 s each on 8 vCPUs (AMD EPYC).", "def2-TZVPD single points in PySCF, in four functionals in SMD water, and in ωB97M-V also in C-PCM and a vacuum, 5 runs (3 to 22 atoms): 14 to 417 s each on 4 vCPUs (AMD EPYC)."]}